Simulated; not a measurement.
{"formula": "C5H9NO3S", "space_group": "P2_12_12_1", "property": "Bader charges", "method": {"name": "r²SCAN+rVV10, with Bader's analysis of the density", "program": "our DFT code", "known_error": "In our tests on over 100 crystals, our DFT code's and VASP's mean charges of an element differed by 0.01 e in the median, and by about 0.3 e at most, in perchlorates, where our DFT code's match a calculation with all the electrons."}, "notes": ["Sites are numbered by element in the order of the structure's list, and are given only where an element's atoms differ by 0.05 e or more.", "A Bader charge is not an oxidation state: in a salt it's usually smaller, and in an alloy it also counts how the atoms share the space.", "Our own script averages the atoms' charges, and gives any maximum of the density on a bond between two like atoms of a non-metal or metalloid to those atoms.", "The remaining notes are on the crystal's structure and ground state.", "In a crystal of molecules, the gap in r²SCAN+rVV10 was typically 35 to 45% narrower than by G₀W₀ in our tests."], "structure": {"cell": {"a": 5.836, "b": 7.603, "c": 15.258}, "sites": [["C", "4a", 0.0393, 0.0472, 0.3909], ["C", "4a", 0.0817, 0.3027, 0.849], ["C", "4a", 0.1167, 0.7128, 0.6083], ["C", "4a", 0.206, 0.5755, 0.0778], ["C", "4a", 0.2123, 0.2363, 0.5907], ["H", "4a", 0.0287, 0.4299, 0.8237], ["H", "4a", 0.0293, 0.4613, 0.2578], ["H", "4a", 0.0024, 0.4773, 0.654], ["H", "4a", 0.09, 0.9124, 0.4048], ["H", "4a", 0.1571, 0.2233, 0.7971], ["H", "4a", 0.1541, 0.1354, 0.4258], ["H", "4a", 0.2113, 0.327, 0.8994], ["H", "4a", 0.1975, 1.0068, 0.0691], ["H", "4a", 0.2069, 0.5518, 0.0067], ["O", "4a", 0.0224, 0.2023, 0.619], ["O", "4a", 0.1346, 0.8808, 0.0662], ["O", "4a", 0.238, 0.2073, 0.0634], ["N", "4a", 0.1286, 0.5385, 0.6198], ["S", "4a", 0.0883, 0.0978, 0.2763]], "relaxed_in": "r²SCAN+rVV10", "starting_structure": "a measured one from the Crystallography Open Database"}, "values": {"mean_charges_e": {"C": 0.69, "H": 0.18, "O": -1.25, "N": -1.3, "S": -0.02}, "charges_of_unlike_sites_e": {"C1": -0.09, "C2": -0.05, "C3": 1.5, "C4": 0.39, "C5": 1.71, "H1": 0.09, "H2": 0.0, "H3": 0.47, "H4": 0.09, "H5": 0.05, "H6": 0.09, "H7": 0.06, "H8": 0.66, "H9": 0.1}, "mean_basin_volumes_Å3": {"C": 6.9, "H": 5.0, "O": 16.8, "N": 13.2, "S": 25.8}}, "ground_state": {"method": "r²SCAN+rVV10", "program": "our DFT code", "energy_above_hull_meV_per_atom": 135, "magnetic_order": "none"}, "notes_on_the_results": {"notes": ["The remaining notes are on the crystal's structure and ground state.", "Its volume ends 9% smaller than in the measured structure from which it began. The calculation leaves out thermal and zero-point expansion."]}, "run_times": {"this_property": ["Our DFT code, r²SCAN+rVV10 single point with Bader charges (76 atoms, 60 k-points): 45 s on 16 vCPUs (Intel Xeon)."]}}